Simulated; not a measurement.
{"formula": "Ag4NiTeO6", "space_group": "P-1", "property": "refractive index and optical absorption", "method": {"name": "r²SCAN+U by independent particles, moved to HSE06's gap, without excitons, local fields, phonons or spin–orbit coupling", "program": "dft", "known_error": "We have no test on magnets, and in our tests on 54 other crystals with direct gaps over 1.2 eV, it missed the refractive index measured below the gap by 3% on average."}, "notes": ["HSE06 can hold up moments and open a false gap in a compound that is really a metal, as many with one d electron or a mixed valence are.", "The onsets share the error of HSE06's gap. In our tests on 44 magnetic insulators of 3d metals, HSE06 missed the measured gap, mostly an edge of absorption, by 0.7 eV on average, and was usually too wide.", "The remaining notes are on the crystal's structure and ground state.", "In our tests on oxides of divalent Mn or Ni, the gap in r²SCAN with a U was mostly too narrow, by up to 1.8 eV.", "r²SCAN+U can choose the wrong magnetic order, or give one to a crystal that really has none."], "caution": "Some of these results are doubtful; see the notes after them.", "values": {"refractive_index_at_long_wavelengths": 2.26, "electronic_permittivity": 5.11, "refractive_index_at_589_nm": 2.4, "refractive_index_at_589_nm_by_polarisation": {"at 32° from c": 2.37, "at 42° from b": 2.4, "at 24° from a": 2.42}, "birefringence_at_long_wavelengths": 0.028, "birefringence_at_589_nm": 0.053, "abbe_number": null, "onset_of_direct_absorption_at_1_per_μm_eV": 2.34, "onset_above_band_gap_eV": 0.87, "onset_of_direct_absorption_at_10_per_μm_eV": 3.75, "direct_absorption_at_589_nm_per_μm": 0.55, "efficiency_of_an_ideal_solar_cell_0.5_μm_thick_by_direct_absorption_percent": 12.0}, "structure": {"cell": {"a": 5.329, "b": 7.962, "c": 8.112, "alpha": 76.73, "beta": 81.64, "gamma": 85.66}, "sites": [["Ag", "1a", 0, 0, 0], ["Ag", "1h", 0.5, 0.5, 0.5], ["Ag", "2i", 0.0064, 0.6514, 0.3475], ["Ag", "2i", 0.246, 0.0025, 0.6157], ["Ag", "2i", 0.4785, 0.8483, 0.1464], ["Ni", "2i", 0.2586, 0.5768, 0.9198], ["Te", "2i", 0.2269, 0.2697, 0.2331], ["O", "2i", 0.0238, 0.2217, 0.4516], ["O", "2i", 0.0461, 0.801, 0.8677], ["O", "2i", 0.0555, 0.5004, 0.163], ["O", "2i", 0.3709, 0.04, 0.2831], ["O", "2i", 0.4302, 0.3351, 0.0043], ["O", "2i", 0.4985, 0.6342, 0.6945]], "relaxed_in": "r²SCAN+U (U = 2.4 eV on Ni)", "starting_structure": "a guess, made by putting other elements into another crystal's structure, and relaxing or resizing it with learned potentials"}, "ground_state": {"method": "r²SCAN+U", "program": "dft", "energy_above_hull_meV_per_atom": 0, "magnetic_order": "ferromagnetic", "kind_of_order_is_decided_in_this_method": false}, "notes_on_the_results": {"notes": ["Every transition is moved up by 0.92 eV, which makes the least direct gap 1.58 eV, as in HSE06. The band gap in HSE06 is 1.47 eV, and without phonons nothing is absorbed between the two.", "The transition across r²SCAN+U's least direct gap, at Γ, is forbidden or nearly so: its Kane energy 2|p|²/m is under 0.01 eV. The first transition at that point whose mean Kane energy is 1 eV or more lies 2.80 eV higher.", "Direct absorption that is under 1 per μm, but can still matter in a thick piece, begins at the least direct gap of 1.58 eV.", "Some polarisation reaches 1 per μm at 2.01 eV, and at 2.63 eV all of them do, a spread of 0.62 eV. The first polarisation lies at 33° from b and the last at 13° from c, 87° apart.", "Up to 9 eV, the mean ε₂, smoothed by 0.1 eV, has a peak of 6.9 at 5.1 eV.", "Light of 589 nm lies above the direct gap, so the index there is the real part of a complex one, which we haven't tested and which can change fast with the wavelength. The mean index rises by 0.0855 from 656 to 486 nm, for an Abbe number of 16.4, which doesn't count, since the crystal absorbs at or near those wavelengths.", "Sunlight (AM1.5G) offers 30.1 mA/cm² above the band gap of 1.47 eV, of which a film 500 nm thick on a mirror, with no reflection at its front, absorbs 11.4 by direct transitions. With only the radiative loss of a perfect absorber with that gap, a film's efficiency would be 12.0%. That is as uncertain as the absorption near the edge.", "The shift exceeds the gap that it corrects, so the strength of the absorption near the edge is uncertain. Where that absorption is strong, the index is uncertain too, even at long wavelengths. In a magnet one shift for all transitions is crude, and those within an ion's own shell, which colour many such crystals, are missing. If p, d or f levels of Te form a band edge, spin–orbit coupling mixes them, which can brighten a weak or forbidden transition, though not one that parity forbids, and can shrink the spread between polarisations.", "The remaining notes are on the crystal's structure and ground state.", "The crystal's relaxation began in space group Cc with 24 atoms in the primitive cell, and didn't keep that symmetry.", "The magnetic order is undecided, since the lowest states are too close to rank with confidence.", "The gap depends on the order: in r²SCAN+U and on the same k-points, another state, with opposed spins and no net moment, has a gap that is 0.07 eV wider."]}, "run_times": {"this_property": ["HSE06 single point with band energies (24 atoms, 24 k-points, bands at 6 k-points, spin-polarised): 1.9 min on 16 vCPUs (AMD EPYC).", "r²SCAN+U single point with independent-particle optics (24 atoms, 112 k-points, 230 bands, k·p interpolation between the k-points, spin-polarised): 3.1 min on 16 vCPUs (AMD EPYC).", "r²SCAN+U single point with independent-particle optics (24 atoms, 112 k-points, 1 k-point for the optics, 41 empty bands, spin-polarised): 1.9 min on 16 vCPUs (AMD EPYC).", "Together these used 1.8 vCPU-hours."]}}